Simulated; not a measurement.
{"formula": "BiTaO4", "space_group": "P-1", "property": "electronic permittivity and Born charges", "method": {"name": "HSE06 perturbation theory, with the ions held, on the structure from r²SCAN", "program": "dft", "known_error": "In our tests of HSE06 on 19 crystals without moments, the electronic permittivity was typically 2% from the measured one, and at worst 35% too low."}, "notes": ["The indices and the reflectance, at normal incidence, hold well below the gap and above the vibrations, and the polarisability is by Clausius and Mossotti's relation. A single permittivity is a mean over directions, and the single index and the reflectance follow from the mean electronic permittivity. The principal indices are listed lowest first, and the birefringence is their spread.", "Tensors have x along a and y in the plane of a and b, and a Born tensor is that of the atom at its site's listed position, with a row for each direction of the field. An element's sites are numbered in the structure's order.", "The structure's stability wasn't tested in HSE06.", "The values leave out spin–orbit coupling.", "The remaining notes are on the crystal's structure and ground state.", "A real form can lie above another if it is made at high pressure or temperature. DFT can also misrank two forms, as r²SCAN puts rutile above anatase, and hcp Co above bcc.", "With spin–orbit coupling a gap in r²SCAN is usually too narrow, so it needn't be nearer the real one than the gap without."], "caution": "The crystal's structure or ground state is in some doubt; see the notes after the results.", "values": {"electronic_permittivity": 5.2, "refractive_index": 2.28, "principal_refractive_indices": [2.225, 2.286, 2.33], "birefringence": 0.104, "reflectance_below_the_gap": 0.152, "electronic_polarisability_Å3_per_formula_unit": 11.4, "electronic_permittivity_tensor": [[5.39, 0.1, 0.07], [0.1, 5.01, -0.08], [0.07, -0.08, 5.2]], "born_charges_e": [{"site": "Bi1", "mean": 4.62, "tensor": [[5.04, 0.24, 0.41], [0.3, 3.91, -0.18], [0.09, -0.15, 4.92]]}, {"site": "Bi2", "mean": 4.69, "tensor": [[5.3, 0.38, 0], [0.46, 4.27, -0.7], [0.2, -0.22, 4.5]]}, {"site": "Ta1", "mean": 7.71, "tensor": [[7.69, -0.17, -0.13], [0.16, 7.93, 0.28], [-0.6, -0.29, 7.51]]}, {"site": "Ta2", "mean": 7.16, "tensor": [[6.91, 0.26, 0.28], [-0.49, 6.97, 0.28], [0.77, 0.04, 7.59]]}, {"site": "O1", "mean": -3.02, "tensor": [[-3.49, 0.39, -0.18], [0.71, -3.11, -0.14], [-0.05, -0.16, -2.47]]}, {"site": "O2", "mean": -2.93, "tensor": [[-2.95, 0.39, -0.57], [0.53, -3.92, -0.21], [-0.35, 0, -1.93]]}, {"site": "O3", "mean": -3.09, "tensor": [[-3.84, -2.08, -0.92], [-2.13, -3.84, -0.66], [-0.73, -0.59, -1.58]]}, {"site": "O4", "mean": -3.08, "tensor": [[-2.08, 0.23, 0.47], [0.32, -1.67, 0.83], [0.31, 0.98, -5.48]]}, {"site": "O5", "mean": -3.16, "tensor": [[-2.04, -0.39, -0.52], [-0.51, -1.66, 0.65], [-0.41, 0.55, -5.79]]}, {"site": "O6", "mean": -3.11, "tensor": [[-3.74, 1.68, 0.94], [1.72, -3.98, -0.49], [0.79, -0.41, -1.62]]}, {"site": "O7", "mean": -2.98, "tensor": [[-3.56, -1.12, -0.7], [-1.23, -2.21, 0.46], [-0.46, 0.45, -3.15]]}, {"site": "O8", "mean": -2.81, "tensor": [[-3.23, 0.2, 0.93], [0.18, -2.69, -0.12], [0.44, -0.21, -2.51]]}]}, "structure": {"cell": {"a": 5.59, "b": 7.693, "c": 7.806, "alpha": 102.67, "beta": 90.16, "gamma": 93.49}, "sites": [["Bi", "2i", 0.2138, 0.1666, 0.384], ["Bi", "2i", 0.2675, 0.1188, 0.8786], ["Ta", "2i", 0.2584, 0.6749, 0.3097], ["Ta", "2i", 0.2753, 0.6569, 0.8084], ["O", "2i", 0.0448, 0.8478, 0.8551], ["O", "2i", 0.063, 0.8929, 0.327], ["O", "2i", 0.0576, 0.4556, 0.781], ["O", "2i", 0.2073, 0.6704, 0.5493], ["O", "2i", 0.3408, 0.6837, 0.0531], ["O", "2i", 0.4253, 0.4521, 0.2705], ["O", "2i", 0.4559, 0.1663, 0.6359], ["O", "2i", 0.4896, 0.1059, 0.1785]], "relaxed_in": "r²SCAN", "starting_structure": "a calculated one from the Materials Project"}, "ground_state": {"method": "r²SCAN", "program": "dft", "energy_above_hull_meV_per_atom": 9, "magnetic_order": "none"}, "notes_on_the_results": {"notes": ["The field's k-mesh was a little too coarse. So the response is corrected by two thirds of the change that r²SCAN shows from that mesh to a converged one, since HSE06's electronic permittivity changed by about that share in our tests. Uncorrected, its mean is 5.07.", "The remaining notes are on the crystal's structure and ground state.", "The crystal lies 9 meV per atom above another structure of this formula, a measured one (COD 1532721) in space group Pnna.", "Without spin–orbit coupling, a wide gap in r²SCAN of an oxide of Bi is typically within about 10% of the measured edge of absorption."]}, "run_times": {"this_property": ["HSE06 single point (24 atoms, 8 k-points): 34 s on 16 vCPUs (AMD EPYC).", "HSE06 DFPT permittivity and Born charges with their ground state (24 atoms, 8 k-points): 5.1 min on 16 vCPUs (AMD EPYC).", "r²SCAN DFPT permittivity and Born charges with their ground state, 2 runs (24 atoms): 59 s (8 k-points) and 7.6 min (36 k-points, 288-point k-mesh for the field's response in a reduced basis) on 16 vCPUs.", "Together these used 3.8 vCPU-hours."]}}